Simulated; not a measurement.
{"formula": "VWMn4", "space_group": "F-43m", "property": "orbital make-up of the electronic states", "method": {"name": "r²SCAN, with Löwdin's projections of the states", "program": "our DFT code", "known_error": "In our tests on 61 crystals, our DFT code and VASP agreed within 0.05 eV on a centre and 1 point on a share nine times in ten, but another choice of orbitals often changes a share by 10 to 60% of itself, and typically moves a centre by 0.1 eV, or by 0.3 for an early metal's d and 0.7 for a metal's p."}, "notes": ["Our DFT code projects the states on free atoms' orbitals, made orthogonal by Löwdin's method, and our own script averages over energy, so counts and shares are approximate.", "A shell's centre is the mean energy of the middle 80% of its filled states, over all its element's atoms, and its marks are the means around their 10% and 90% points. Its count includes its share of the bonds, so a formally empty shell has one too.", "Energies are from the Fermi level, and states are counted down to −12 eV, or −17 for V 3d and W 5d. A shell may have gaps between its marks, so its centre is a mean and needn't be a level. Weight in a distant band can pull a mark far out, and the centre too.", "Densities of states are of both spins, and are converged to about 5%, except beside narrow peaks and in dips. Those at the Fermi level are averaged over about 0.1 eV, so beside a steep edge they take in its tail.", "The rest of the states lies in shells that aren't named, such as most elements' outer s, or in no orbital, as between the atoms. Most metals' empty p shells aren't projected on, so their neighbours' counts and shares take in part of that weight.", "These states are calculated without spin–orbit coupling, which would split W 5d.", "The remaining notes are on the crystal's structure and ground state.", "r²SCAN can give a metal moments that are too large, or that the real one lacks, and can choose the wrong order."], "caution": "The crystal's structure or ground state is in some doubt; see the notes after the results.", "structure": {"cell": {"a": 6.73}, "sites": [["V", "4a", 0, 0, 0], ["W", "4c", 0.25, 0.25, 0.25], ["Mn", "16e", 0.6255, 0.6255, 0.6255]], "relaxed_in": "r²SCAN", "starting_structure": "a calculated one from the Alexandria database"}, "values": {"filled_shells": {"V 3d": {"electrons_per_atom": 3.9, "centre_eV": -1.66, "lower_mark_eV": -4.1, "upper_mark_eV": -0.2}, "W 5d": {"electrons_per_atom": 5.1, "centre_eV": -2.5, "lower_mark_eV": -4.6, "upper_mark_eV": -0.5}, "Mn 3d": {"electrons_per_atom": 5.8, "centre_eV": -2.64, "lower_mark_eV": -4.5, "upper_mark_eV": -0.7}}, "states_at_the_fermi_level_per_eV_per_atom": 0.97, "mean_states_per_eV_per_atom_in_ranges_from_the_fermi_level": {"−1.5 to 0 eV": 1.04, "−0.3 to 0 eV": 1.09, "0 to 0.3 eV": 1.01, "0 to 1.5 eV": 1.17}, "shares_at_the_fermi_level_percent": {"Mn 3d": 53, "V 3d": 25, "W 5d": 15, "the rest": 8}, "states_at_the_fermi_level_per_eV_per_atom_of_its_element": {"V 3d": 1.43, "W 5d": 0.87, "Mn 3d": 0.77}}, "ground_state": {"method": "r²SCAN", "program": "our DFT code", "energy_above_hull_meV_per_atom": 222, "magnetic_order": "ferrimagnetic", "kind_of_order_is_decided_in_this_method": false}, "notes_on_the_results": {"notes": ["Within 1.5 eV of the Fermi level the density of states, per eV and atom and averaged over about 0.1 eV, is highest (1.61) at +1.10 eV. Within 1.5 eV of the Fermi level it is lowest (0.79) at +0.65 eV.", "The remaining notes are on the crystal's structure and ground state.", "The magnetic order is undecided, since the lowest states are too close to rank with confidence.", "In its magnetic order, a distortion strains the crystal by up to 2.0% and shifts atoms by up to 0.04 Å, which is averaged out in the structure that is given."]}, "run_times": {"this_property": ["Our DFT code, r²SCAN single point with density of states (6 atoms, 11×11×11 k-mesh, 19×19×19 k-mesh for the density of states, spin-polarised): 97 s on 16 vCPUs (AMD EPYC)."]}}